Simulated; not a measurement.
{"material": "amorphous SiO₂/largely crystalline HfO₂ with an oxide layer of 75% Pb and 25% Ta", "family": "dipole layers between amorphous silica and largely crystalline hafnia", "design": {"dopant": "Pb", "codopant": "Ta", "share": 25}, "added_cations_1e14_per_cm2": {"Pb": 5.44, "Ta": 1.81}, "method": "Learned potentials made this structure. NEP89 quenched the two films, and PET-MAD relaxed them, and then, with every mass set to 25 u, melted the middle of the stack at 5000 K, held it at 3200 K for 4.5 ps, cooled it to 1400 K in 9 ps and then to 100 K, and relaxed it. r²SCAN at 500 eV (PAW, Γ point, dipole correction) then relaxed it for up to 12 steps, towards 0.12 eV/Å. Atoms tagged 0 stayed where the potentials put them, and those tagged 2 moved as one body. The undoped stacks' and crystalline oxides' values were calculated beforehand in the DFT code, with the same PAW files. A threshold shift is the vacuum step of a blank, which is the same stack with a layer of HfO₂, less this stack's.", "check_against_measurements": "This method missed its check: for six elements, differences between mean shifts were 0.32 V off, where 0.25 was allowed and predicting no change gives 0.44. That supports a large change's direction, and not its size. The other quantities are unchecked. No measured shift was compared for Pb.", "limits": "There is no silicon channel, gate metal or fixed charge, and the layer was put at the interface by hand. The potentials have no explicit long-range electrostatics. PET-MAD's energies favour large dipoles more than r²SCAN's do, so it probably exaggerates differences between layers. The slab's free faces can set its gap. The melt's height is fixed by an assumed volume for each oxide, which the added thickness mostly repeats.", "note": "This is one small glass. Its step scatters from glass to glass by 0.6 to 1.2 V, depending on the layer, so only the mean of many is a prediction. A state's shares are as the DFT code divides it among the atoms, and another division would give other shares.", "zero_of_the_shifts": "The blank only adds HfO₂ to HfO₂, which should shift nothing, yet its vacuum step lies 0.26 ± 0.05 V from that of the stack with no layer, for an unknown cause. So the zero of these shifts is unsure by about that much, and those from the blank were mostly more negative than the measured ones.", "threshold_shift_of_all_cells_V": {"mean": -0.718, "standard_error": 0.073, "cells": 128, "mean_from_the_stack_with_no_layer": -0.453}, "r2SCAN": {"vacuum_step_hafnia_less_silica_eV": -1.815, "slab_gap_eV": 3.026, "highest_filled_state_shares": {"O": 0.95, "Si": 0.04, "Hf": 0.0, "Ta": 0.0, "Pb": 0.02}, "lowest_empty_state_shares": {"O": 0.38, "Si": 0.0, "Hf": 0.03, "Ta": 0.04, "Pb": 0.55}, "threshold_shift_V": 1.081, "largest_force_left_eV_per_angstrom": 0.074, "dopants": {"Pb": {"effective_coordination_number": 3.04, "oxygen_bond_angstrom": 2.299, "share_of_its_oxygens_on_Si": 0.12, "share_of_its_oxygens_on_Hf": 0.69}, "Ta": {"effective_coordination_number": 4.77, "oxygen_bond_angstrom": 1.927, "share_of_its_oxygens_on_Si": 0.0, "share_of_its_oxygens_on_Hf": 0.6}}, "Si_O_Si_bridges": 48, "oxygens_on_one_Si": 1, "O_O_bonds": 0}, "structure_from_the_learned_potentials": {"cell_angstrom": [10.5, 10.5, 30.0], "elements": "O O Si O O O O O O O Si O O O Si Si O O Si Si O O Si Si O O Si O Si Si O Si Si Si Si Si O Si Si O Si O Si O O O O O Si O O O O O O Si O O O O O O O Si O O Si O O O O O O Hf Hf Hf O O O Hf O O O O O Hf O O O Hf Hf Hf O O O Hf O O O O O Hf O O O O O O O Hf O O O O Hf O Hf O O Hf Hf O O O Hf O O O O O Hf O Hf Hf Hf Hf O Hf O O O Hf O Hf O Ta O O O O O Pb Pb O O Pb O O Pb Pb Ta Pb O", "tags": "1010001011010010111101101000001110001111111110101111000010000010000101112211222121112211111212222121121221212212111112122111222222211112111222211111111111111111111", "positions_angstrom": [[8.406, 9.027, 10.116], [10.096, 2.97, 6.227], [1.085, 9.756, 11.437], [10.276, 7.886, 8.35], [8.275, 9.634, 7.707], [0.673, 5.413, 7.469], [8.477, 5.094, 10.445], [6.567, 9.819, 5.562], [1.06, 6.143, 9.856], [1.033, 0.937, 11.922], [7.968, 6.648, 6.576], [7.162, 7.453, 20.833], [10.433, 0.871, 7.772], [6.603, 4.826, 8.568], [6.316, 7.44, 11.969], [10.237, 1.318, 6.217], [4.389, 4.125, 13.189], [9.507, 2.302, 13.018], [8.063, 2.122, 12.244], [1.182, 6.385, 11.457], [8.426, 7.992, 5.72], [3.414, 2.943, 11.165], [5.89, 4.413, 12.567], [3.906, 7.888, 8.126], [1.175, 7.993, 11.664], [9.047, 0.356, 5.592], [1.273, 0.52, 8.602], [5.052, 3.951, 6.746], [8.095, 9.594, 6.094], [8.754, 8.41, 8.659], [5.917, 4.394, 10.961], [4.049, 9.429, 10.963], [3.532, 1.827, 10.016], [2.573, 0.771, 6.063], [4.541, 2.48, 7.197], [5.128, 10.182, 6.227], [2.734, 9.701, 11.835], [0.499, 2.399, 12.276], [8.429, 9.577, 11.648], [7.645, 8.322, 12.455], [6.911, 5.32, 10.059], [5.138, 8.584, 11.915], [2.959, 3.969, 12.317], [2.537, 5.486, 11.894], [0.001, 5.868, 12.428], [2.347, 10.496, 7.498], [4.366, 0.475, 10.461], [4.578, 6.407, 7.977], [9.317, 3.708, 10.199], [0.188, 3.397, 11.001], [6.525, 6.85, 10.474], [8.264, 2.56, 10.692], [7.896, 7.128, 8.145], [5.435, 1.147, 6.909], [3.135, 2.264, 6.401], [9.962, 4.317, 7.189], [7.707, 0.499, 12.103], [4.354, 2.448, 8.804], [2.32, 7.533, 7.887], [6.473, 6.124, 6.219], [8.878, 5.3, 6.466], [1.109, 0.936, 5.382], [3.982, 8.503, 9.625], [0.96, 6.769, 8.362], [9.624, 3.639, 8.636], [4.681, 8.892, 7.112], [5.628, 5.337, 7.37], [2.027, 1.694, 9.407], [3.78, 10.468, 5.303], [9.966, 9.616, 12.093], [1.704, 3.222, 13.095], [0.944, 9.93, 9.782], [5.81, 5.696, 22.686], [7.065, 2.194, 24.268], [8.663, 3.899, 19.352], [6.153, 2.155, 20.609], [8.533, 5.698, 22.873], [5.811, 2.195, 22.686], [5.773, 0.446, 24.642], [3.535, 7.342, 19.147], [5.771, 7.451, 24.642], [1.992, 0.434, 20.727], [4.585, 9.184, 19.16], [7.564, 2.133, 18.968], [0.518, 3.947, 24.634], [9.649, 7.447, 23.161], [10.02, 5.742, 18.998], [9.949, 7.394, 21.048], [2.24, 2.214, 18.891], [3.503, 0.48, 19.236], [8.697, 0.42, 19.252], [7.067, 9.193, 24.268], [3.768, 3.866, 17.165], [3.285, 2.197, 22.882], [5.813, 9.192, 22.684], [9.647, 3.947, 23.16], [0.519, 0.446, 24.635], [10.105, 2.323, 18.976], [8.535, 9.196, 22.874], [1.968, 3.937, 20.763], [7.225, 0.436, 20.813], [4.397, 7.449, 23.172], [9.094, 5.806, 15.155], [8.214, 7.445, 24.691], [2.959, 3.947, 24.694], [7.426, 5.63, 19.104], [5.771, 3.949, 24.643], [9.926, 0.453, 20.91], [8.212, 3.947, 24.686], [1.81, 9.196, 24.268], [9.947, 3.972, 20.989], [0.517, 7.446, 24.635], [2.272, 5.652, 18.974], [10.036, 8.974, 19.102], [6.038, 5.674, 20.625], [4.793, 5.706, 19.016], [0.888, 2.218, 20.559], [0.561, 5.691, 22.678], [7.214, 3.888, 20.836], [1.811, 5.694, 24.266], [7.066, 5.697, 24.267], [0.988, 4.713, 16.545], [1.985, 7.547, 20.557], [4.684, 0.491, 20.992], [9.648, 0.448, 23.162], [3.283, 9.199, 22.882], [2.958, 0.447, 24.697], [3.283, 5.698, 22.88], [0.558, 2.195, 22.68], [8.214, 0.445, 24.689], [4.399, 0.448, 23.173], [8.459, 7.159, 17.349], [8.587, 7.447, 19.392], [0.861, 9.208, 20.612], [6.056, 9.208, 20.574], [4.399, 3.949, 23.171], [6.938, 3.158, 12.969], [3.454, 3.986, 19.266], [4.663, 3.963, 20.99], [0.56, 9.192, 22.68], [8.531, 2.196, 22.874], [1.812, 2.196, 24.266], [2.957, 7.447, 24.695], [0.867, 5.718, 20.532], [1.961, 9.491, 18.637], [9.93, 5.784, 16.781], [1.602, 10.009, 15.906], [3.945, 0.556, 17.179], [4.83, 2.213, 19.052], [4.665, 7.383, 21.006], [6.202, 6.055, 12.933], [5.28, 2.264, 16.81], [3.755, 9.355, 15.758], [9.751, 0.18, 17.331], [0.446, 7.527, 16.689], [3.0, 5.545, 15.905], [7.507, 9.238, 19.037], [3.527, 7.515, 17.11], [9.901, 7.466, 13.723], [0.833, 2.345, 16.93], [0.585, 9.323, 17.274], [6.895, 5.716, 16.817], [8.719, 4.279, 17.281]]}, "structure_after_r2SCAN": {"cell_angstrom": [10.5, 10.5, 30.0], "elements": "O O Si O O O O O O O Si O O O Si Si O O Si Si O O Si Si O O Si O Si Si O Si Si Si Si Si O Si Si O Si O Si O O O O O Si O O O O O O Si O O O O O O O Si O O Si O O O O O O Hf Hf Hf O O O Hf O O O O O Hf O O O Hf Hf Hf O O O Hf O O O O O Hf O O O O O O O Hf O O O O Hf O Hf O O Hf Hf O O O Hf O O O O O Hf O Hf Hf Hf Hf O Hf O O O Hf O Hf O Ta O O O O O Pb Pb O O Pb O O Pb Pb Ta Pb O", "tags": "1010001011010010111101101000001110001111111110101111000010000010000101112211222121112211111212222121121221212212111112122111222222211112111222211111111111111111111", "positions_angstrom": [[8.415, 9.023, 10.12], [10.096, 2.97, 6.227], [1.067, 9.72, 11.45], [10.276, 7.886, 8.35], [8.275, 9.634, 7.707], [0.673, 5.413, 7.469], [8.471, 5.076, 10.46], [6.567, 9.819, 5.562], [1.075, 6.121, 9.843], [1.022, 0.909, 11.961], [7.968, 6.648, 6.576], [6.57, 6.676, 20.48], [10.433, 0.871, 7.772], [6.603, 4.826, 8.568], [6.283, 7.431, 11.944], [10.237, 1.318, 6.217], [4.393, 4.101, 13.182], [9.513, 2.29, 13.028], [8.069, 2.106, 12.247], [1.218, 6.374, 11.436], [8.426, 7.992, 5.72], [3.428, 2.922, 11.159], [5.894, 4.397, 12.559], [3.906, 7.888, 8.126], [1.181, 7.967, 11.64], [9.047, 0.356, 5.592], [1.273, 0.52, 8.602], [5.052, 3.951, 6.746], [8.095, 9.594, 6.094], [8.754, 8.41, 8.659], [5.911, 4.38, 10.956], [4.022, 9.416, 10.962], [3.527, 1.815, 10.002], [2.573, 0.771, 6.063], [4.541, 2.48, 7.197], [5.128, 10.182, 6.227], [2.72, 9.675, 11.858], [0.498, 2.38, 12.267], [8.437, 9.558, 11.658], [7.604, 8.313, 12.429], [6.906, 5.308, 10.06], [5.103, 8.564, 11.913], [2.976, 3.96, 12.287], [2.578, 5.479, 11.87], [0.061, 5.781, 12.386], [2.347, 10.496, 7.498], [4.337, 0.458, 10.459], [4.578, 6.407, 7.977], [9.316, 3.693, 10.197], [0.191, 3.362, 10.986], [6.514, 6.838, 10.458], [8.274, 2.537, 10.696], [7.896, 7.128, 8.145], [5.435, 1.147, 6.909], [3.135, 2.264, 6.401], [9.962, 4.317, 7.189], [7.723, 0.484, 12.119], [4.354, 2.448, 8.804], [2.32, 7.533, 7.887], [6.473, 6.124, 6.219], [8.878, 5.3, 6.466], [1.109, 0.936, 5.382], [3.969, 8.495, 9.627], [0.96, 6.769, 8.362], [9.624, 3.639, 8.636], [4.681, 8.892, 7.112], [5.628, 5.337, 7.37], [2.018, 1.701, 9.404], [3.78, 10.468, 5.303], [9.966, 9.558, 12.128], [1.716, 3.215, 13.08], [0.939, 9.938, 9.793], [5.22, 4.909, 22.33], [6.474, 1.407, 23.912], [8.05, 3.119, 18.96], [5.559, 1.366, 20.24], [7.943, 4.911, 22.517], [5.22, 1.407, 22.329], [5.182, -0.342, 24.286], [2.929, 6.559, 18.807], [5.181, 6.664, 24.286], [1.397, -0.342, 20.395], [3.983, 8.406, 18.824], [6.954, 1.336, 18.591], [-0.072, 3.159, 24.278], [9.059, 6.659, 22.804], [9.373, 4.929, 18.666], [9.344, 6.602, 20.696], [1.633, 1.431, 18.566], [2.9, -0.298, 18.892], [8.096, -0.37, 18.863], [6.477, 8.406, 23.912], [3.076, 3.077, 16.82], [2.695, 1.41, 22.526], [5.223, 8.404, 22.328], [9.057, 3.159, 22.804], [-0.072, -0.342, 24.279], [9.499, 1.559, 18.58], [7.944, 8.408, 22.518], [1.355, 3.158, 20.41], [6.64, -0.35, 20.447], [3.807, 6.662, 22.816], [8.739, 5.202, 14.632], [7.624, 6.657, 24.334], [2.369, 3.159, 24.338], [6.798, 4.862, 18.764], [5.181, 3.161, 24.287], [9.325, -0.319, 20.532], [7.622, 3.159, 24.33], [1.22, 8.408, 23.911], [9.332, 3.163, 20.627], [-0.073, 6.659, 24.279], [1.668, 4.874, 18.625], [9.43, 8.179, 18.756], [5.428, 4.889, 20.281], [4.205, 4.92, 18.64], [0.264, 1.443, 20.197], [-0.029, 4.903, 22.322], [6.621, 3.099, 20.456], [1.221, 4.907, 23.91], [6.476, 4.909, 23.911], [0.247, 3.834, 16.332], [1.372, 6.78, 20.192], [4.1, -0.283, 20.639], [9.058, -0.34, 22.806], [2.692, 8.412, 22.526], [2.368, -0.34, 24.341], [2.693, 4.911, 22.524], [-0.033, 1.407, 22.324], [7.624, -0.342, 24.333], [3.809, -0.34, 22.817], [7.795, 6.363, 16.973], [7.992, 6.659, 19.036], [0.259, 8.445, 20.256], [5.469, 8.43, 20.216], [3.809, 3.161, 22.814], [6.932, 3.136, 12.954], [2.832, 3.198, 18.92], [4.065, 3.186, 20.635], [-0.03, 8.404, 22.324], [7.941, 1.408, 22.517], [1.222, 1.408, 23.91], [2.367, 6.659, 24.339], [0.247, 4.94, 20.165], [1.345, 8.75, 18.288], [9.203, 4.984, 16.36], [1.027, 9.05, 15.498], [3.281, -0.225, 16.832], [4.222, 1.438, 18.688], [4.068, 6.583, 20.652], [6.182, 6.048, 12.912], [4.599, 1.491, 16.41], [3.218, 8.545, 15.41], [9.156, -0.648, 16.954], [-0.153, 6.669, 16.468], [2.193, 4.78, 15.62], [6.899, 8.449, 18.667], [2.947, 6.75, 16.798], [9.608, 7.152, 13.692], [0.3, 1.534, 16.571], [-0.002, 8.507, 16.921], [6.049, 5.027, 16.61], [7.948, 3.56, 16.86]]}, "run_times": ["melt and quench of 2 cells with the learned potential PET-MAD, 64 runs (163 atoms): 2,686 to 6,185 s each on 4 vCPUs (AMD EPYC).", "r²SCAN relaxation, 128 runs (163 atoms): 104 to 767 s each on 16 vCPUs (AMD EPYC, Intel Xeon).", "HSE06 single point, 4 runs (163 atoms): 394 to 766 s each on 16 vCPUs (AMD EPYC, Intel Xeon)."]}